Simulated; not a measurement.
{"formula": "Zr7Co3", "space_group": "P6_3mc", "property": "relaxed structure and formation energy", "method": {"name": "r²SCAN", "program": "dft", "known_error": "On alloys and other crystals with few anions or none in our tests, it missed measured formation enthalpies by 0.05 eV per atom and volumes by 1.5% on average. Its competing phases and elements may have used any of our builds. Put on one zero, their energies agreed within 0.13 meV per atom in nine of ten, but about one magnetic run in fifty ended in another state."}, "notes": ["A learned potential took the relaxation's first steps, and DFT finished it. No distortion of lower symmetry was looked for, except any that an order of spins or orbitals brings, so the crystal may be unstable against one.", "The hull is built from a list of measured and predicted phases of these elements, in the same method. Most of those were relaxed by a learned potential and then loosely by DFT, which in a few left the potential's cell as it was.", "In our tests the cohesive energies of 22 transition metals missed by 0.4 eV per atom on average, and a compound carries its elements' errors in proportion.", "The states at the Fermi level are averaged over about 0.1 eV.", "A label such as Zr1 counts that element's sites, in the structure's order.", "The formation energy is relative to ω-Zr (lower in r²SCAN than its usual form) and ferromagnetic fcc Co (lower in r²SCAN than its usual form).", "Our list of phases has no other structure of this formula, so none was compared.", "r²SCAN puts the magnetic metals Cr, Fe and Co too low in energy beside many of their compounds, so one that has been made can seem unstable, most of all where that element is among its competing phases. In our tests, the formation energies of CoSb, Co₂P, Zr₂Co, HfCo₂, FeGe, FeSi and Cr₃Si lay about 0.1 to 0.2 eV per atom above measured ones, but those of Pt's alloys with Cr or Fe (CrPt₃, FePt, FePt₃ and Fe₃Pt) lay about as far below."], "values": {"formation_energy_eV_per_atom": -0.161, "energy_above_hull_meV_per_atom": 29, "cohesive_energy_eV_per_atom": 5.56, "band_gap_eV": 0.0, "states_at_fermi_level_per_eV_per_atom": 0.87, "unenhanced_sommerfeld_coefficient_mJ_per_K2_per_mol_of_atoms": 2.05, "density_g_per_cm3": 7.05, "volume_Å3_per_atom": 19.22, "magnetic_order": "none", "dimensions_of_bonding": 3, "is_polar": true, "nearest_neighbours_Å": {"Zr–Co": 2.53}, "neighbours": {"Zr1": "3 Co at 2.62 Å and 12 Zr at 3.16 to 3.47 Å", "Zr2": "4 Co (2 at 2.60, 1 at 2.67 and 1 at 3.23 Å) and 11 Zr at 3.24 to 3.47 Å", "Zr3": "4 Co (2 at 2.53 and 2 at 3.15 Å, the nearest two 100° apart) and 11 Zr at 3.04 to 3.47 Å", "Co": "9 Zr (6 at 2.53 to 2.67 and 3 at 3.15 to 3.23 Å)"}, "shortest_distances_of_other_pairs_Å": {"Co–Co": 3.86}, "lowest_mixture_of_other_formulas": [{"formula": "ZrCo", "space_group": "Pm-3m", "share_of_atoms": 0.6, "formation_energy_eV_per_atom": -0.318, "structure_is_from": "the Materials Project"}, {"formula": "Zr", "share_of_atoms": 0.4}], "energy_above_that_mixture_meV_per_atom": 29}, "structure": {"cell": {"a": 8.901, "c": 5.601}, "sites": [["Zr", "2b", "1/3", "2/3", 0], ["Zr", "6c", 0.1298, 0.8702, 0.2024], ["Zr", "6c", 0.4616, 0.5384, 0.5084], ["Co", "6c", 0.1889, 0.8111, 0.7552]], "relaxed_in": "r²SCAN", "before_relaxation": {"source": "a calculated one from the Alexandria database", "space_group": "P6_3mc", "cell": {"a": 8.948, "c": 5.598}, "sites": [["Zr", "2b", "1/3", "2/3", 0], ["Zr", "6c", 0.1296, 0.8704, 0.1955], ["Zr", "6c", 0.461, 0.539, 0.4985], ["Co", "6c", 0.1888, 0.8112, 0.7511]]}}, "notes_on_the_results": {"notes": ["The relaxed crystal is itself among the listed phases, one from Alexandria.", "No lower state came from starting with parallel or opposed spins."]}, "run_times": {"relaxation_and_ground_state": ["The learned potential PET-OMat, first guess at the structure, which DFT may not use (20 atoms): 8 s on 4 vCPUs (Intel Xeon).", "r²SCAN single point, 19 runs: from 26 s (20 atoms, 112 k-points, light settings) to 11 min (40 atoms, 56 k-points, spin-polarised, light settings) on 4 vCPUs, summing to 41 min.", "r²SCAN single point, 2 runs (spin-polarised, light settings): 34 s (20 atoms, 112 k-points) and 46 s (40 atoms, 4×4×4 k-mesh) on 16 vCPUs.", "r²SCAN relaxation (20 atoms, 175 k-points, 6 steps): 1.8 min on 4 vCPUs (Intel Xeon 6975P-C).", "r²SCAN single point with band energies (20 atoms, 175 k-points, bands at 78 k-points): 3.0 min on 4 vCPUs (Intel Xeon Platinum 8375C).", "Together these used 3.4 vCPU-hours."]}}